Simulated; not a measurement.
{"formula": "GeSe2", "space_group": "Ibam", "property": "pair of antisites", "of": {"defect": "Ge and Se on each other's sites", "ends_as": "another defect, in which an exchanged atom lies far from the site that it was given", "charge": 0}, "method": {"name": "r²SCAN+rVV10 supercell, relaxed in a fixed cell", "program": "dft", "known_error": "It wasn't checked against measurement; in our tests larger cells changed it by up to 0.52 eV, and may change it by more where the two atoms aren't neighbours or leave their sites."}, "notes": ["Two nearby atoms of unlike elements, from among Ge and Se, were exchanged in a supercell of 72 atoms that repeats every 11.0 Å, and all atoms were relaxed in the fixed cell.", "Only the neutral defect was calculated, though in a crystal with a gap a charged one may cost less.", "The remaining notes are on the crystal's structure and ground state.", "The gap in r²SCAN+rVV10 is typically 20 to 30% too narrow, by our tests."], "caution": "Some of these results are doubtful; see the notes after them.", "values": {"energy_to_exchange_two_nearby_atoms_eV": 2.4}, "structure": {"cell": {"a": 6.254, "b": 9.082, "c": 6.135}, "sites": [["Ge", "4a", 0, 0, 0.25], ["Se", "8j", 0.2165, 0.1319, 0]], "relaxed_in": "r²SCAN+rVV10", "starting_structure": "a calculated one from the Alexandria database"}, "ground_state": {"method": "r²SCAN+rVV10", "program": "dft", "energy_above_hull_meV_per_atom": 40, "magnetic_order": "none"}, "notes_on_the_results": {"notes": ["The pair is Ge–Se (2.37 Å), whose exchange takes 2.40 eV.", "The exchanged Se ends 1.3 Å and the exchanged Ge ends 1.5 Å from the site that it was given, so the energy is that of what the swap turns into, and not of a plain pair of antisites. The distances that shorten by 0.4 Å or more, to under 3.6 Å, are 1 Ge–Se from 3.89 to 2.53 Å, 1 Ge–Se from 4.09 to 2.63 Å, 1 Ge–Se from 4.08 to 3.31 Å, 1 Ge–Ge from 4.94 to 3.32 Å, 1 Se–Se from 4.08 to 3.39 Å, 1 Se–Se from 3.89 to 3.43 Å and 2 more, which may include new bonds. In all, 4 Se and 2 Ge move by 0.6 to 1.5 Å.", "The crystal's gap in r²SCAN+rVV10 is 1.15 eV, and the swap leaves 2.0 electrons in it, about 0.3 eV above the valence band. Further filled levels lie up to about 0.1 eV above the valence band.", "A learned potential (PET-OMat) gave DFT its first guess. It also pushed the atoms around this pair to look for other minima, and the lowest that it reached in that way went back in DFT. The relaxation kept any symmetry that the pair has, which may be all that stops its atoms from going back.", "The remaining notes are on the crystal's structure and ground state.", "The crystal lies 40 meV per atom above another structure of this formula, one from the Materials Project in space group I-42d, whose strongest bonds, judged by their lengths, form a three-dimensional network."]}, "run_times": {"this_property": ["The learned potential PET-OMat, relaxations of a supercell with an antisite pair (72 atoms, 1 defect position): 2.3 min on 16 vCPUs (AMD EPYC).", "r²SCAN+rVV10 relaxation in a fixed cell, 3 runs (72 atoms, 3 k-points): from 72 s (8 steps) to 90 s (11 steps) on 16 vCPUs (AMD EPYC), summing to 4.0 min.", "r²SCAN+rVV10 single point, 5 runs (72 atoms): from 45 s (3 k-points, spin-polarised) to 2.4 min (16 k-points) on 16 vCPUs (AMD EPYC), summing to 5.7 min.", "r²SCAN+rVV10 single point, 2 runs (6 atoms): 5 s (36 k-points) and 10 s (192 k-points) on 4 vCPUs (AMD EPYC).", "Together these used 3.2 vCPU-hours.", "Its runs, timed or not, include those on the perfect crystal."]}}